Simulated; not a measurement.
{"formula": "PbNb2O6", "space_group": "R3m", "property": "relaxed structure and formation energy", "method": {"name": "r²SCAN", "program": "dft", "known_error": "On oxides and halides in our tests, it missed measured formation enthalpies by 0.07 eV per atom and volumes by 1% on average. Its competing phases and elements may have used any of our builds. Put on one zero, their energies agreed within 0.13 meV per atom in nine of ten, but about one magnetic run in fifty ended in another state."}, "notes": ["A learned potential took the relaxation's first steps, and DFT finished it. No distortion of lower symmetry was looked for, except any that an order of spins or orbitals brings, so the crystal may be unstable against one.", "The values with spin–orbit coupling rest on a further run, with no atom moved. All the others leave it out. In our tests on four compounds of Pb, formation energies lay 0.12 eV per atom below measured enthalpies on average without the coupling, and 0.03 below with it.", "The hull is built from a list of measured and predicted phases of these elements, in the same method. Most of those were relaxed by a learned potential and then loosely by DFT, which in a few left the potential's cell as it was.", "In our tests the cohesive energies of 22 transition metals missed by 0.4 eV per atom on average, and a compound carries its elements' errors in proportion.", "Without spin–orbit coupling, which lowers free atoms of Tl, Pb, Bi and Po, the cohesive energy is too high.", "A label such as Pb1 counts that element's sites, in the structure's order.", "The formation energy is relative to fcc Pb, bcc Nb and O₂ molecules.", "A real form can lie above another if it is made at high pressure or temperature. DFT can also misrank two forms, as r²SCAN puts rutile above anatase, and hcp Co above bcc.", "In a wide-gap oxide of Ti, V, Nb, Ta, Mo or W, the gap in r²SCAN is typically 0 to 15% below the measured edge of absorption, by our tests."], "values": {"formation_energy_eV_per_atom": -2.6, "energy_above_hull_meV_per_atom": 7, "cohesive_energy_eV_per_atom": 6.24, "band_gap_eV": 3.12, "gap_is_direct": false, "least_direct_gap_eV": 3.13, "density_g_per_cm3": 6.55, "volume_Å3_per_atom": 13.77, "magnetic_order": "none", "formation_energy_with_spin_orbit_eV_per_atom": -2.565, "band_gap_with_spin_orbit_eV": 3.08, "least_direct_gap_with_spin_orbit_eV": 3.1, "dimensions_of_bonding": 3, "is_polar": true, "nearest_neighbours_Å": {"Nb–O": 1.83, "Pb–O": 2.29}, "neighbours": {"Pb1": "3 O at 2.34 Å [PbO₃ trigonal pyramid]", "Pb2": "9 O (3 at 2.56 and 6 at 2.98 Å) [3 more O at 3.10 Å]", "Pb3": "3 O at 2.29 Å [PbO₃ trigonal pyramid]", "Nb": "6 O at 1.83 to 2.15 Å [NbO₆ octahedron, uneven bonds, angles 79 to 98°]", "O1": "2 Nb at 2.11 Å (98° apart) and 2 Pb at 2.34 and 2.56 Å", "O2 and O3": "2 Nb at 1.93 Å (138 to 155° apart)", "O4": "2 Nb at 2.05 Å (102° apart) and 1 Pb at 2.29 Å", "O5": "2 Nb at 1.83 and 2.15 Å (153° apart) and 1 Pb at 2.98 Å"}, "shortest_distances_of_other_pairs_Å": {"Nb–Nb": 3.18, "Pb–Pb": 3.48, "Pb–Nb": 3.88}, "lowest_mixture_of_other_formulas": [{"formula": "Pb3Nb4O13", "space_group": "Pmma", "share_of_atoms": 0.741, "formation_energy_eV_per_atom": -2.487, "structure_is_from": "the Materials Project"}, {"formula": "Nb2O5", "space_group": "C2/c", "share_of_atoms": 0.259, "formation_energy_eV_per_atom": -2.889, "structure_is_from": "the Materials Project"}], "energy_above_that_mixture_meV_per_atom": -9}, "measured": ["Measured: density 6.48 g/cm³ (changbaiite).", "Measured: volume 13.62 Å³/atom (diffraction)."], "structure": {"cell": {"a": 10.557, "c": 11.554}, "sites": [["Pb", "3a", 0, 0, 0], ["Pb", "3a", 0, 0, 0.3016], ["Pb", "3a", 0, 0, 0.6436], ["Nb", "18c", 0.0184, 0.3382, 0.1486], ["O", "9b", 0.0938, 0.9062, 0.1373], ["O", "9b", 0.1528, 0.8472, 0.8], ["O", "9b", 0.1814, 0.8186, 0.528], ["O", "9b", 0.2354, 0.7646, 0.187], ["O", "18c", 0.001, 0.2816, 0.3286]], "relaxed_in": "r²SCAN", "before_relaxation": {"source": "a calculated one from the Materials Project", "space_group": "R3m", "cell": {"a": 10.614, "c": 11.582}, "sites": [["Pb", "3a", 0, 0, 0], ["Pb", "3a", 0, 0, 0.3035], ["Pb", "3a", 0, 0, 0.647], ["Nb", "18c", 0.0186, 0.3382, 0.1499], ["O", "9b", 0.0934, 0.9066, 0.1368], ["O", "9b", 0.1517, 0.8483, 0.7979], ["O", "9b", 0.1823, 0.8177, 0.531], ["O", "9b", 0.236, 0.764, 0.1899], ["O", "18c", 0.0008, 0.2777, 0.3288]]}}, "notes_on_the_results": {"notes": ["Through its 3 O, Pb1 shares a face with 1 Pb, and corners with 6 Nb. Through its 9 O, Pb2 shares a face with 1 Pb, edges with 6 Nb, and corners with 6 Nb. Through its 3 O, Pb3 shares corners with 6 Nb. Through its 6 O, Nb shares edges with 1 Pb and 1 Nb, and corners with 3 Pb and 4 Nb (Nb–O–Nb 138 to 155°).", "The crystal lies 7 meV per atom above another structure of this formula, one built by analogy with a form of SnNb₂O₆, in space group C2/c. That structure has a formation energy of −2.607 eV per atom and 13.2 Å³ per atom, and is listed with 18 atoms in its primitive cell. On its own mesh of k-points, that structure's gap is 3.2 eV in r²SCAN.", "The relaxed crystal is itself among the listed phases, one from the Materials Project, and the Materials Project or the COD lists a sample in its space group.", "No moments survive from a start with parallel spins.", "The band gap is indirect, from the zone-boundary point k = (0.5, 0, 0.5) to a point near k = (0.33, 0.33, 0). The least direct gap lies at the zone-boundary point k = (0.5, 0, 0.5). Here k is in the reciprocal axes of the conventional cell."]}, "run_times": {"relaxation_and_ground_state": ["The learned potential PET-MAD, first guess at the structure, which DFT may not use (27 atoms): 16 s on 4 vCPUs (AMD EPYC).", "r²SCAN single point, 3 runs (27 atoms): from 15 s (3×3×3 k-mesh) to 40 s (5×5×5 k-mesh) on 4 vCPUs (Intel Xeon 6975P-C), summing to 87 s.", "r²SCAN relaxation (27 atoms, 32 k-points, 6 steps): 23 s on 4 vCPUs (AMD EPYC 9R45).", "r²SCAN single point with band energies, 3 runs (27 atoms, 32 k-points): from 36 s (bands at 43 k-points) to 1.8 min (bands at 62 k-points) on 4 vCPUs, summing to 3.2 min.", "r²SCAN+SOC single point with band energies (27 atoms, 3×3×3 k-mesh, bands at 12 k-points): 4 s on one H100 GPU.", "Together these used 21 vCPU-minutes and 4 s of an H100."]}}